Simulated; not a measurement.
{"series": "Adatoms on Ta(110) with Pd in a quarter of its top layer", "what_changes": "the adatom", "about": "These values are gathered from the members' own records, and the series may have further members that aren't given here. A pair of members is compared in the methods that have both. The methods disagree on it if two put it in opposite orders, each by more than any stated margin, and it's otherwise too close to tell if one is within that margin. Signs are counted likewise. A percentage is null where the mean size is within the margin. Agreement between methods doesn't show that they're right.", "quantities": [{"quantity": "barrier for hopping, in the easiest direction, in eV", "methods_and_checks": ["Plane-wave PAW in the DFT code. Sites and paths were searched on a learned potential that was corrected to each member's first method, and were converged in every semilocal one, while any hybrid's values are single points. A barrier for hopping is the highest saddle on the lowest route that was found from the adatom's lowest site to a copy of it, less that site's energy. On flat faces, mostly of metals, r²SCAN+rVV10's barriers have a median error of 26% against 87 measurements, which misses our mark of 20%. No strained, capped, alloyed or partly covered metal was among them."], "members": [{"member": "Co", "note": "Its own record lists a doubt.", "r²SCAN+rVV10": 0.7, "PBEsol": 0.805, "RPBE": 0.755}, {"member": "Cu", "r²SCAN+rVV10": 0.423, "PBEsol": 0.425, "RPBE": 0.424}, {"member": "Mo", "r²SCAN+rVV10": 1.161, "PBEsol": 1.143, "RPBE": 1.019}, {"member": "Ru", "r²SCAN+rVV10": 1.111, "PBEsol": 1.09, "RPBE": 1.123}, {"member": "W", "r²SCAN+rVV10": 1.391, "PBEsol": 1.337, "RPBE": 1.187}], "agreement": {"margin": 0.02, "all methods": {"on_each_member's_sign": {"agree": 5, "disagree": 0}, "on_each_pair's_order": {"agree": 9, "disagree": 1}}, "PBEsol against r²SCAN+rVV10": {"on_each_member's_sign": {"agree": 5, "disagree": 0}, "on_each_pair's_order": {"agree": 10, "disagree": 0}, "mean_difference": 0.0028, "mean_absolute_difference_as_percent_of_the_mean_size": 4.2, "mean_absolute_difference_in_changes_between_members_as_percent_of_their_mean_size": 14.2}, "RPBE against r²SCAN+rVV10": {"on_each_member's_sign": {"agree": 5, "disagree": 0}, "on_each_pair's_order": {"agree": 9, "disagree": 1}, "mean_difference": -0.0556, "mean_absolute_difference_as_percent_of_the_mean_size": 8.7, "mean_absolute_difference_in_changes_between_members_as_percent_of_their_mean_size": 28.0}}}, {"quantity": "barrier for exchange with a surface atom, in eV", "methods_and_checks": ["Plane-wave PAW in the DFT code. Sites and paths were searched on a learned potential that was corrected to each member's first method, and were converged in every semilocal one, while any hybrid's values are single points. In an exchange the adatom takes a surface atom's place, and that atom becomes the adatom. On flat faces, mostly of metals, r²SCAN+rVV10's barriers have a median error of 26% against 87 measurements, which misses our mark of 20%. No strained, capped, alloyed or partly covered metal was among them."], "members": [{"member": "Co", "note": "Its own record lists a doubt.", "r²SCAN+rVV10": 0.98, "PBEsol": 0.671, "RPBE": 0.83}, {"member": "Mo", "r²SCAN+rVV10": 1.078, "PBEsol": 1.068, "RPBE": 0.994}, {"member": "Ru", "r²SCAN+rVV10": 0.856, "PBEsol": 0.908, "RPBE": 1.012}, {"member": "W", "r²SCAN+rVV10": 0.981, "PBEsol": 0.993, "RPBE": 0.911}], "agreement": {"margin": 0.02, "all methods": {"on_each_member's_sign": {"agree": 4, "disagree": 0}, "on_each_pair's_order": {"agree": 2, "disagree": 2, "too_close_to_tell": 2}}, "PBEsol against r²SCAN+rVV10": {"on_each_member's_sign": {"agree": 4, "disagree": 0}, "on_each_pair's_order": {"agree": 4, "disagree": 1, "too_close_to_tell": 1}, "mean_difference": -0.0637, "mean_absolute_difference_as_percent_of_the_mean_size": 9.8, "mean_absolute_difference_in_changes_between_members_as_percent_of_their_mean_size": 165.7}, "RPBE against r²SCAN+rVV10": {"on_each_member's_sign": {"agree": 4, "disagree": 0}, "on_each_pair's_order": {"agree": 2, "disagree": 2, "too_close_to_tell": 2}, "mean_difference": -0.037, "mean_absolute_difference_as_percent_of_the_mean_size": 11.8, "mean_absolute_difference_in_changes_between_members_as_percent_of_their_mean_size": 139.7}}}, {"quantity": "adsorption energy, in eV", "methods_and_checks": ["Plane-wave PAW in the DFT code. Sites and paths were searched on a learned potential that was corrected to each member's first method, and were converged in every semilocal one, while any hybrid's values are single points. An adsorption energy is from the clean slab and the free atom, and is negative where the atom binds. Against 26 measured adsorption energies of metal atoms, nearly all on metals, r²SCAN+rVV10's median error is 26% (0.53 eV; always guessing the measured median gives 15%), and it binds too strongly in 21. That misses our mark of 10%."], "members": [{"member": "Co", "note": "Its own record lists a doubt.", "r²SCAN+rVV10": -4.355, "PBEsol": -5.12, "RPBE": -3.931}, {"member": "Cu", "r²SCAN+rVV10": -3.843, "PBEsol": -3.768, "RPBE": -3.018}, {"member": "Mo", "r²SCAN+rVV10": -4.552, "PBEsol": -5.541, "RPBE": -4.308}, {"member": "Ru", "r²SCAN+rVV10": -6.269, "PBEsol": -7.15, "RPBE": -5.844}, {"member": "W", "r²SCAN+rVV10": -6.15, "PBEsol": -6.907, "RPBE": -5.629}], "agreement": {"margin": 0.02, "all methods": {"on_each_member's_sign": {"agree": 5, "disagree": 0}, "on_each_pair's_order": {"agree": 10, "disagree": 0}}, "PBEsol against r²SCAN+rVV10": {"on_each_member's_sign": {"agree": 5, "disagree": 0}, "on_each_pair's_order": {"agree": 10, "disagree": 0}, "mean_difference": -0.663, "mean_absolute_difference_as_percent_of_the_mean_size": 13.8, "mean_absolute_difference_in_changes_between_members_as_percent_of_their_mean_size": 33.9}, "RPBE against r²SCAN+rVV10": {"on_each_member's_sign": {"agree": 5, "disagree": 0}, "on_each_pair's_order": {"agree": 10, "disagree": 0}, "mean_difference": 0.488, "mean_absolute_difference_as_percent_of_the_mean_size": 9.7, "mean_absolute_difference_in_changes_between_members_as_percent_of_their_mean_size": 18.9}}}]}